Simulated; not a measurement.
{"material": "amorphous SiO₂/largely crystalline HfO₂ with an oxide layer of 50% Ba and 50% Rb", "family": "dipole layers between amorphous silica and largely crystalline hafnia", "design": {"dopant": "Ba", "codopant": "Rb", "share": 50}, "added_cations_1e14_per_cm2": {"Ba": 3.63, "Rb": 3.63}, "method": "Learned potentials made this structure. NEP89 quenched the two films, and PET-MAD relaxed them, and then, with every mass set to 25 u, melted the middle of the stack at 5000 K, held it at 3200 K for 4.5 ps, cooled it to 1400 K in 9 ps and then to 100 K, and relaxed it. r²SCAN at 500 eV (PAW, Γ point, dipole correction) then relaxed it for up to 12 steps, towards 0.12 eV/Å. Atoms tagged 0 stayed where the potentials put them, and those tagged 2 moved as one body. The undoped stacks' and crystalline oxides' values were calculated beforehand in the DFT code, with the same PAW files. A threshold shift is the vacuum step of a blank, which is the same stack with a layer of HfO₂, less this stack's.", "check_against_measurements": "This method missed its check: for six elements, differences between mean shifts were 0.32 V off, where 0.25 was allowed and predicting no change gives 0.44. That supports a large change's direction, and not its size. The other quantities are unchecked. No measured shift was compared for Ba. No measured shift was compared for Rb.", "limits": "There is no silicon channel, gate metal or fixed charge, and the layer was put at the interface by hand. The potentials have no explicit long-range electrostatics. PET-MAD's energies favour large dipoles more than r²SCAN's do, so it probably exaggerates differences between layers. The slab's free faces can set its gap. The melt's height is fixed by an assumed volume for each oxide, which the added thickness mostly repeats.", "note": "This is one small glass. Its step scatters from glass to glass by 0.6 to 1.2 V, depending on the layer, so only the mean of many is a prediction. A state's shares are as the DFT code divides it among the atoms, and another division would give other shares.", "zero_of_the_shifts": "The blank only adds HfO₂ to HfO₂, which should shift nothing, yet its vacuum step lies 0.26 ± 0.05 V from that of the stack with no layer, for an unknown cause. So the zero of these shifts is unsure by about that much, and those from the blank were mostly more negative than the measured ones.", "threshold_shift_of_all_cells_V": {"mean": -1.64, "standard_error": 0.106, "cells": 126, "mean_from_the_stack_with_no_layer": -1.378}, "r2SCAN": {"vacuum_step_hafnia_less_silica_eV": -1.207, "slab_gap_eV": 3.059, "highest_filled_state_shares": {"Si": 0.04, "O": 0.93, "Hf": 0.0, "Ba": 0.0, "Rb": 0.02}, "lowest_empty_state_shares": {"Si": 0.0, "O": 0.44, "Hf": 0.56, "Ba": 0.0, "Rb": 0.0}, "threshold_shift_V": 0.046, "largest_force_left_eV_per_angstrom": 0.084, "dopants": {"Ba": {"effective_coordination_number": 4.86, "oxygen_bond_angstrom": 2.623, "share_of_its_oxygens_on_Si": 0.4, "share_of_its_oxygens_on_Hf": 0.65}, "Rb": {"effective_coordination_number": 5.61, "oxygen_bond_angstrom": 2.925, "share_of_its_oxygens_on_Si": 0.55, "share_of_its_oxygens_on_Hf": 0.5}}, "Si_O_Si_bridges": 45, "oxygens_on_one_Si": 6, "O_O_bonds": 0}, "structure_from_the_learned_potentials": {"cell_angstrom": [10.5, 10.5, 30.0], "elements": "Si Si O O Si O Si O Si Si O O O O O O Si O O Si O O Si O O O O O Si O O O O Si O O Si Si O O Si O Si Si O O Si Si O O O O O O Si O O O O O O O Si O O Si O Si Si O O Si O O O O O O Hf O Hf O O O Hf O O O O O O O Hf O O Hf O O O Hf O Hf Hf Hf Hf O Hf O Hf Hf O Hf O O O O O Hf O O Hf Hf O O Hf Hf O O O O O O O O O Hf Hf O O O Hf O Hf Hf Ba Ba Ba Rb O Ba Rb O O O Rb O Rb O", "tags": "01010000111000011101111001001111111001100001110001010110001110011110111022211112211121111122122211112122122121122121211221212111121112221121111211111111111111", "positions_angstrom": [[4.026, 0.804, 6.219], [9.592, 3.297, 10.69], [7.85, 9.579, 5.373], [8.135, 5.62, 12.991], [6.425, 9.243, 6.13], [7.815, 1.216, 8.586], [9.622, 6.257, 6.048], [5.628, 2.714, 8.866], [5.135, 7.764, 11.015], [1.724, 2.002, 11.053], [7.442, 3.226, 13.948], [0.784, 2.546, 5.528], [5.471, 4.987, 5.579], [0.204, 5.222, 5.347], [9.85, 6.064, 7.666], [6.143, 7.638, 9.719], [6.907, 2.065, 9.644], [1.642, 9.857, 9.496], [6.724, 6.075, 7.64], [6.813, 6.263, 9.272], [1.597, 6.153, 9.313], [2.279, 3.014, 12.11], [8.685, 4.144, 13.571], [9.876, 7.841, 5.701], [8.093, 5.905, 5.538], [5.246, 9.383, 11.384], [2.8, 4.302, 5.467], [1.184, 4.244, 7.54], [8.633, 6.531, 11.743], [6.119, 1.282, 10.811], [3.57, 4.52, 10.165], [2.409, 1.853, 9.551], [8.034, 3.033, 10.301], [4.788, 4.109, 9.131], [5.958, 4.999, 9.787], [3.598, 0.368, 7.752], [8.024, 10.09, 8.496], [2.817, 5.966, 10.385], [8.165, 6.166, 10.223], [4.524, 2.376, 6.063], [1.084, 0.961, 5.831], [5.212, 10.276, 5.746], [9.383, 9.387, 5.942], [8.621, 9.421, 11.44], [9.606, 3.706, 12.257], [1.918, 0.532, 11.791], [1.238, 4.073, 5.928], [2.177, 0.593, 8.541], [4.113, 4.438, 7.72], [5.572, 0.62, 13.414], [6.049, 7.687, 5.732], [3.736, 7.275, 10.257], [2.629, 0.649, 5.35], [8.187, 9.416, 9.914], [6.046, 0.166, 11.984], [6.734, 9.429, 7.732], [9.28, 9.691, 7.548], [1.032, 0.646, 7.419], [10.206, 4.412, 9.7], [0.112, 2.039, 10.65], [2.192, 5.957, 11.929], [10.432, 10.447, 5.249], [4.257, 4.004, 6.162], [7.713, 10.459, 12.273], [5.421, 6.879, 12.273], [1.134, 7.139, 12.388], [10.176, 9.767, 11.487], [0.467, 5.274, 8.56], [1.246, 9.769, 11.061], [10.257, 6.636, 11.719], [1.806, 8.454, 11.77], [6.55, 6.152, 6.045], [5.517, 9.792, 23.939], [7.982, 8.373, 22.596], [2.967, 9.915, 24.052], [0.157, 1.128, 18.191], [4.802, 3.054, 19.6], [0.268, 1.112, 22.033], [3.856, 5.749, 16.576], [10.49, 9.943, 24.095], [9.818, 1.369, 23.742], [0.979, 7.291, 13.986], [0.171, 8.241, 22.013], [2.293, 6.402, 20.389], [9.586, 4.706, 23.609], [1.727, 9.903, 16.214], [2.368, 3.025, 20.388], [7.84, 10.091, 20.537], [5.072, 10.372, 19.745], [0.209, 4.858, 21.924], [3.078, 6.573, 23.98], [8.007, 4.521, 22.425], [3.666, 1.341, 20.035], [0.582, 3.032, 23.889], [8.451, 6.398, 24.07], [6.738, 9.977, 22.369], [7.81, 1.233, 18.484], [3.127, 5.082, 18.364], [5.34, 4.977, 21.929], [1.717, 7.958, 15.794], [5.546, 1.316, 22.133], [4.033, 8.46, 19.895], [4.222, 8.255, 23.49], [1.912, 3.028, 22.363], [6.648, 9.992, 18.439], [2.734, 8.282, 22.076], [1.623, 9.978, 22.446], [10.154, 6.782, 19.82], [4.274, 1.069, 23.743], [9.341, 1.074, 19.684], [7.932, 8.264, 18.545], [9.644, 8.048, 23.647], [0.391, 6.458, 23.951], [5.343, 8.436, 21.748], [2.812, 4.82, 22.135], [7.775, 4.94, 18.718], [5.799, 1.759, 24.751], [1.296, 6.485, 18.591], [0.178, 4.72, 18.61], [8.669, 2.978, 24.451], [6.948, 6.347, 22.552], [9.295, 4.822, 20.026], [8.057, 0.888, 23.021], [3.601, 7.442, 15.51], [4.341, 4.956, 23.644], [6.566, 6.645, 18.778], [4.914, 6.452, 19.883], [1.675, 6.004, 16.536], [0.438, 8.048, 17.45], [3.498, 3.033, 23.813], [10.349, 9.674, 19.705], [5.825, 5.823, 17.076], [2.699, 8.177, 18.417], [5.57, 6.785, 23.926], [2.752, 1.164, 22.221], [1.705, 6.482, 22.382], [3.831, 4.742, 20.241], [2.912, 1.005, 18.271], [6.03, 4.311, 24.431], [9.29, 2.885, 20.412], [1.416, 9.966, 18.266], [5.406, 8.333, 18.389], [9.022, 8.333, 20.311], [6.859, 2.826, 23.511], [7.795, 0.954, 14.793], [1.606, 3.054, 17.456], [6.292, 3.113, 17.544], [5.979, 8.188, 14.535], [2.461, 10.029, 20.339], [1.591, 4.417, 14.004], [5.181, 4.193, 12.711], [6.347, 0.053, 16.628], [3.716, 4.116, 15.578], [7.682, 6.651, 20.679], [3.176, 0.847, 14.369], [8.207, 8.04, 12.152], [9.018, 6.252, 16.369], [9.721, 4.227, 14.791]]}, "structure_after_r2SCAN": {"cell_angstrom": [10.5, 10.5, 30.0], "elements": "Si Si O O Si O Si O Si Si O O O O O O Si O O Si O O Si O O O O O Si O O O O Si O O Si Si O O Si O Si Si O O Si Si O O O O O O Si O O O O O O O Si O O Si O Si Si O O Si O O O O O O Hf O Hf O O O Hf O O O O O O O Hf O O Hf O O O Hf O Hf Hf Hf Hf O Hf O Hf Hf O Hf O O O O O Hf O O Hf Hf O O Hf Hf O O O O O O O O O Hf Hf O O O Hf O Hf Hf Ba Ba Ba Rb O Ba Rb O O O Rb O Rb O", "tags": "01010000111000011101111001001111111001100001110001010110001110011110111022211112211121111122122211112122122121122121211221212111121112221121111211111111111111", "positions_angstrom": [[4.026, 0.804, 6.219], [9.584, 3.264, 10.65], [7.85, 9.579, 5.373], [8.204, 5.574, 12.974], [6.425, 9.243, 6.13], [7.815, 1.216, 8.586], [9.622, 6.257, 6.048], [5.628, 2.714, 8.866], [5.134, 7.724, 11.002], [1.707, 2.003, 11.012], [7.342, 3.148, 13.801], [0.784, 2.546, 5.528], [5.471, 4.987, 5.579], [0.204, 5.222, 5.347], [9.85, 6.064, 7.666], [6.147, 7.637, 9.711], [6.897, 2.048, 9.638], [1.624, 9.877, 9.509], [6.724, 6.075, 7.64], [6.796, 6.251, 9.265], [1.599, 6.168, 9.282], [2.241, 3.07, 12.016], [8.627, 4.035, 13.512], [9.876, 7.841, 5.701], [8.093, 5.905, 5.538], [5.245, 9.321, 11.444], [2.8, 4.302, 5.467], [1.184, 4.244, 7.54], [8.628, 6.505, 11.706], [6.112, 1.207, 10.763], [3.554, 4.527, 10.148], [2.424, 1.859, 9.531], [8.015, 3.017, 10.305], [4.776, 4.1, 9.129], [5.937, 4.996, 9.78], [3.598, 0.368, 7.752], [8.024, 10.09, 8.496], [2.816, 5.976, 10.355], [8.14, 6.126, 10.203], [4.524, 2.376, 6.063], [1.084, 0.961, 5.831], [5.212, 10.276, 5.746], [9.383, 9.387, 5.942], [8.605, 9.409, 11.46], [9.611, 3.639, 12.232], [1.897, 0.562, 11.8], [1.238, 4.073, 5.928], [2.177, 0.593, 8.541], [4.113, 4.438, 7.72], [5.497, 0.659, 13.37], [6.049, 7.687, 5.732], [3.732, 7.285, 10.226], [2.629, 0.649, 5.35], [8.19, 9.432, 9.924], [6.02, 0.145, 11.98], [6.734, 9.429, 7.732], [9.28, 9.691, 7.548], [1.032, 0.646, 7.419], [10.205, 4.4, 9.692], [0.099, 2.005, 10.578], [2.168, 5.985, 11.884], [10.432, 10.447, 5.249], [4.257, 4.004, 6.162], [7.675, 10.422, 12.309], [5.413, 6.777, 12.215], [1.073, 7.149, 12.289], [10.157, 9.776, 11.526], [0.467, 5.274, 8.56], [1.224, 9.796, 11.075], [10.242, 6.633, 11.544], [1.797, 8.469, 11.751], [6.55, 6.152, 6.045], [5.055, 9.73, 23.689], [7.521, 8.311, 22.347], [2.505, 9.854, 23.802], [-0.336, 1.058, 17.903], [4.361, 2.963, 19.368], [-0.186, 1.064, 21.793], [3.485, 5.666, 16.412], [10.028, 9.881, 23.845], [9.357, 1.307, 23.492], [0.748, 7.27, 13.857], [-0.294, 8.172, 21.765], [1.894, 6.418, 20.138], [9.124, 4.644, 23.36], [1.316, 9.881, 16.002], [1.921, 2.963, 20.15], [7.345, 10.039, 20.265], [4.569, 10.287, 19.49], [-0.25, 4.798, 21.668], [2.616, 6.511, 23.73], [7.545, 4.459, 22.176], [3.183, 1.268, 19.79], [0.12, 2.97, 23.639], [7.99, 6.337, 23.82], [6.276, 9.915, 22.119], [7.358, 1.131, 18.132], [2.687, 4.983, 18.159], [4.892, 4.885, 21.69], [1.421, 7.93, 15.671], [5.084, 1.255, 21.884], [3.539, 8.329, 19.644], [3.76, 8.193, 23.241], [1.45, 2.966, 22.113], [6.136, 9.904, 18.193], [2.272, 8.22, 21.826], [1.161, 9.917, 22.196], [9.705, 6.731, 19.582], [3.812, 1.007, 23.493], [8.839, 1.004, 19.393], [7.48, 8.203, 18.29], [9.182, 7.986, 23.397], [-0.07, 6.397, 23.701], [4.885, 8.359, 21.5], [2.35, 4.758, 21.886], [7.362, 4.87, 18.47], [5.337, 1.697, 24.501], [0.851, 6.42, 18.364], [-0.235, 4.653, 18.408], [8.207, 2.917, 24.201], [6.486, 6.285, 22.303], [8.854, 4.757, 19.788], [7.595, 0.827, 22.772], [3.286, 7.348, 15.334], [3.879, 4.894, 23.395], [6.151, 6.571, 18.563], [4.488, 6.34, 19.646], [1.307, 5.947, 16.341], [0.0, 8.004, 17.237], [3.036, 2.971, 23.564], [9.871, 9.642, 19.479], [5.446, 5.743, 16.864], [2.28, 8.115, 18.09], [5.108, 6.723, 23.677], [2.29, 1.102, 21.972], [1.243, 6.421, 22.132], [3.395, 4.633, 20.01], [2.422, 0.982, 18.031], [5.568, 4.25, 24.181], [8.826, 2.807, 20.133], [0.937, 9.932, 18.037], [4.951, 8.224, 18.171], [8.567, 8.279, 20.063], [6.397, 2.764, 23.262], [7.612, 0.902, 14.859], [1.077, 3.013, 17.132], [5.833, 3.074, 17.29], [5.65, 8.175, 14.453], [1.971, 9.943, 20.076], [1.408, 4.42, 13.842], [5.052, 4.078, 12.65], [5.79, -0.039, 16.394], [3.444, 3.997, 15.462], [7.25, 6.582, 20.44], [3.192, 0.851, 14.584], [8.202, 8.007, 12.146], [8.616, 6.215, 16.065], [9.603, 4.025, 14.793]]}, "run_times": ["melt and quench of 2 cells with the learned potential PET-MAD, 64 runs (158 atoms): 2,030 to 7,822 s each on 4 vCPUs (AMD EPYC, Intel Xeon).", "r²SCAN relaxation, 126 runs (158 atoms): 132 to 1,208 s each on 16 vCPUs (AMD EPYC, Intel Xeon).", "HSE06 single point, 4 runs (158 atoms): 403 to 913 s each on 16 vCPUs (AMD EPYC, Intel Xeon)."]}